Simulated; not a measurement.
{"formula": "Y6As2P3Se", "space_group": "C2/m", "property": "relaxed structure and formation energy", "method": {"name": "r²SCAN", "program": "dft", "known_error": "On compounds other than oxides and halides in our tests, it missed measured formation enthalpies by 0.06 eV per atom and volumes by 1.6% on average. Its competing phases and elements may have used any of our builds. Put on one zero, their energies agreed within 0.13 meV per atom in nine of ten, but about one magnetic run in fifty ended in another state."}, "notes": ["A learned potential took the relaxation's first steps, and DFT finished it. No distortion of lower symmetry was looked for, except any that an order of spins or orbitals brings, so the crystal may be unstable against one.", "The hull is built from a list of measured and predicted phases of these elements, in the same method. Most of those were relaxed by a learned potential and then loosely by DFT, which in a few left the potential's cell as it was.", "In our tests the cohesive energies of 22 transition metals missed by 0.4 eV per atom on average, and a compound carries its elements' errors in proportion.", "The states at the Fermi level are averaged over about 0.1 eV.", "A label such as Y1 counts that element's sites, in the structure's order.", "The formation energy is relative to hcp Y (ferromagnetic in r²SCAN, unlike the real metal; the moments lower that metal by about 40 meV per Y atom), black As (not its usual form), black P (measured enthalpies usually start from red P or else from white P, which lies higher) and trigonal Se.", "Our list of phases has no other structure of this formula, so none was compared."], "structure": {"cell": {"a": 17.704, "b": 4.055, "c": 8.127, "beta": 103.37}, "sites": [["Y", "4i", 0.1658, 0, 0.0865], ["Y", "4i", 0.1708, 0, 0.5814], ["Y", "4i", 0.4986, 0, 0.7614], ["As", "4i", 0.3343, 0, 0.1686], ["P", "2a", 0, 0, 0], ["P", "4i", 0.3347, 0, 0.6662], ["Se", "2c", 0, 0, 0.5]], "relaxed_in": "r²SCAN", "before_relaxation": {"source": "a calculated one from the Alexandria database", "space_group": "C2/m", "cell": {"a": 17.709, "b": 4.059, "c": 8.143, "beta": 103.4}, "sites": [["Y", "4i", 0.1655, 0, 0.0869], ["Y", "4i", 0.1707, 0, 0.5805], ["Y", "4i", 0.4984, 0, 0.7616], ["As", "4i", 0.3341, 0, 0.1685], ["P", "2a", 0, 0, 0], ["P", "4i", 0.3346, 0, 0.6663], ["Se", "2c", 0, 0, 0.5]]}}, "values": {"formation_energy_eV_per_atom": -1.934, "energy_above_hull_meV_per_atom": 4, "cohesive_energy_eV_per_atom": 5.53, "band_gap_eV": 0.0, "states_at_fermi_level_per_eV_per_atom": 0.16, "unenhanced_sommerfeld_coefficient_mJ_per_K2_per_mol_of_atoms": 0.38, "density_g_per_cm3": 5.0, "volume_Å3_per_atom": 23.65, "magnetic_order": "none", "dimensions_of_bonding": 3, "is_polar": false, "nearest_neighbours_Å": {"Y–P": 2.8, "Y–As": 2.88, "Y–Se": 2.94}, "neighbours": {"Y1": "3 P at 2.86 Å and 3 As at 2.90 Å [YP₃As₃ octahedron]", "Y2": "3 P (1 at 2.82 and 2 at 2.84 Å), 2 As at 2.89 Å and 1 Se at 2.94 Å [YP₃As₂Se octahedron]", "Y3": "3 P (2 at 2.80 and 1 at 2.82 Å), 1 As at 2.88 Å and 2 Se at 2.94 Å [YP₃AsSe₂ octahedron]", "As": "6 Y (1 at 2.88, 2 at 2.89 and 3 at 2.90 Å)", "P1 and P2": "6 Y at 2.80 to 2.86 Å", "Se": "6 Y at 2.94 Å"}, "shortest_distances_of_other_pairs_Å": {"Y–Y": 3.87}, "lowest_mixture_of_other_formulas": [{"formula": "Y6P5Se", "space_group": "C2/m", "share_of_atoms": 0.6, "formation_energy_eV_per_atom": -1.962, "structure_is_from": "Alexandria"}, {"formula": "Y6As5Se", "space_group": "C2/m", "share_of_atoms": 0.4, "formation_energy_eV_per_atom": -1.903, "structure_is_from": "Alexandria"}], "energy_above_that_mixture_meV_per_atom": 4}, "notes_on_the_results": {"notes": ["Through its 3 As and 3 P, Y1 shares edges with 12 Y, and corners with 6 Y (Y–P/As–Y 178 to 180°). Through its 2 As, 3 P and 1 Se, Y2 shares edges with 12 Y, and corners with 6 Y (Y–P/As/Se–Y 178 to 180°). Through its 1 As, 3 P and 2 Se, Y3 shares edges with 12 Y, and corners with 6 Y (Y–P/As/Se–Y 178 to 180°).", "No lower state came from starting with parallel spins."]}, "run_times": {"relaxation_and_ground_state": ["The learned potential PET-MAD, first guess at the structure, which DFT may not use (12 atoms): 10 s on 4 vCPUs (Intel Xeon).", "r²SCAN single point, 2 runs (12 atoms): 16 s (135 k-points, light settings) and 18 s (36 k-points, spin-polarised) on 4 vCPUs (AMD EPYC).", "r²SCAN single point, 3 runs (12 atoms): from 11 s (288 k-points) to 12 s (135 k-points, spin-polarised, light settings) on 16 vCPUs (AMD EPYC), summing to 35 s.", "r²SCAN relaxation (12 atoms, 135 k-points, 4 steps): 11 s on 16 vCPUs (AMD EPYC).", "r²SCAN single point with band energies (12 atoms, 160 k-points, bands at 225 k-points): 15 s on 16 vCPUs (AMD EPYC).", "Together these used 19 vCPU-minutes."]}}